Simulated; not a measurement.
{"formula": "K2Na3AuO4", "space_group": "C2/m", "property": "band gap under pressure", "method": {"name": "r²SCAN, from cells of slightly less and more volume with the shape and atoms relaxed, at 0 K", "program": "dft", "known_error": "In our tests of r²SCAN on nine mostly stiff crystals without moments, the gap's dE/d ln V was on average 1.0 eV from the measured one and its dE/dP 7 meV per GPa, though a soft crystal's error per GPa can be many times that."}, "notes": ["The slopes leave out spin–orbit coupling, which can change them.", "The remaining notes are on the crystal's structure and ground state.", "In our tests on compounds of Rh, Ir, Pd, Pt or Au with oxygen or a halogen, the gap in r²SCAN was typically 30 to 50% narrower than HSE06's, which may itself be too wide."], "values": {"gap_slope_with_pressure_meV_per_GPa": 54.4, "gap_slope_with_log_volume_eV": -2.63, "least_direct_gap_slope_with_log_volume_eV": -1.23, "hydrostatic_bulk_modulus_GPa": 48.3}, "structure": {"cell": {"a": 5.753, "b": 10.55, "c": 5.901, "beta": 112.65}, "sites": [["K", "4g", 0, 0.3163, 0], ["Na", "2a", 0, 0, 0], ["Na", "4h", 0, 0.1971, 0.5], ["Au", "2d", 0, 0.5, 0.5], ["O", "8j", 0.2438, 0.3651, 0.707]], "relaxed_in": "r²SCAN", "starting_structure": "a calculated one, made by putting other elements into a structure from the Materials Project or the Crystallography Open Database and relaxing it with the learned potential PET-OMat"}, "ground_state": {"method": "r²SCAN", "program": "dft", "energy_above_hull_meV_per_atom": 4, "band_gap_eV": 2.23, "band_gap_with_spin_orbit_eV": 2.18, "magnetic_order": "none"}, "notes_on_the_results": {"notes": ["With 2% less and more volume (steps of 0.02 in ln V), and the shape and atoms relaxed, the pressure changes by +1.01 and −0.92 GPa, which is a bulk modulus of 48.3 GPa. Each 1% of volume changes a by 0.52%, b by 0.31% and c by 0.17%, and the angles too.", "The r²SCAN gap changes by +53 meV when squeezed and by −52 meV when stretched, so dE/d ln V is −2.63 eV and dE/dP is 54.4 meV per GPa.", "The least direct gap changes by +25 meV when squeezed and by −24 meV when stretched, so its dE/d ln V is −1.23 eV and its dE/dP is 25.6 meV per GPa."]}, "run_times": {"this_property": ["r²SCAN relaxation in a fixed cell, 9 runs (10 atoms, 240 k-points): from 7 s (3 steps) to 41 s (4 steps) on 16 vCPUs, summing to 2.2 min.", "r²SCAN single point with band energies, 3 runs (10 atoms, 4×4×4 k-mesh, bands at 77 k-points): 12 to 21 s each on 4 vCPUs (Intel Xeon), summing to 45 s.", "Together these used 38 vCPU-minutes."]}}